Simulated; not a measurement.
{"material": "amorphous SiO₂/largely crystalline HfO₂ with an oxide layer of 75% Tc and 25% Ba", "family": "dipole layers between amorphous silica and largely crystalline hafnia", "design": {"dopant": "Tc", "codopant": "Ba", "share": 25}, "added_cations_1e14_per_cm2": {"Ba": 1.81, "Tc": 5.44}, "method": "Learned potentials made this structure. NEP89 quenched the two films, and PET-MAD relaxed them, and then, with every mass set to 25 u, melted the middle of the stack at 5000 K, held it at 3200 K for 4.5 ps, cooled it to 1400 K in 9 ps and then to 100 K, and relaxed it. r²SCAN at 500 eV (PAW, Γ point, dipole correction) then relaxed it for up to 12 steps, towards 0.12 eV/Å. Atoms tagged 0 stayed where the potentials put them, and those tagged 2 moved as one body. The undoped stacks' and crystalline oxides' values were calculated beforehand in the DFT code, with the same PAW files. A threshold shift is the vacuum step of a blank, which is the same stack with a layer of HfO₂, less this stack's. In trials with Tc alone, no chain of bonds joined the silica to the hafnia in 8 of 11 cells. The shift of such a cell is that of two separate faces with the oxide between them, and not of a bonded gate stack.", "check_against_measurements": "This method missed its check: for six elements, differences between mean shifts were 0.32 V off, where 0.25 was allowed and predicting no change gives 0.44. That supports a large change's direction, and not its size. The other quantities are unchecked. No measured shift was compared for Ba. No measured shift was compared for Tc.", "limits": "There is no silicon channel, gate metal or fixed charge, and the layer was put at the interface by hand. The potentials have no explicit long-range electrostatics. PET-MAD's energies favour large dipoles more than r²SCAN's do, so it probably exaggerates differences between layers. The slab's free faces can set its gap. The melt's height is fixed by an assumed volume for each oxide, which the added thickness mostly repeats.", "note": "This is one small glass. Its step scatters from glass to glass by 0.6 to 1.2 V, depending on the layer, so only the mean of many is a prediction. A state's shares are as the DFT code divides it among the atoms, and another division would give other shares.", "zero_of_the_shifts": "The blank only adds HfO₂ to HfO₂, which should shift nothing, yet its vacuum step lies 0.26 ± 0.05 V from that of the stack with no layer, for an unknown cause. So the zero of these shifts is unsure by about that much, and those from the blank were mostly more negative than the measured ones.", "left_out_of_the_mean_because": "the gap was under 0.2 eV", "r2SCAN": {"vacuum_step_hafnia_less_silica_eV": -1.916, "slab_gap_eV": 0.037, "highest_filled_state_shares": {"O": 0.95, "Si": 0.04, "Hf": 0.0, "Tc": 0.0, "Ba": 0.01}, "lowest_empty_state_shares": {"O": 0.47, "Si": 0.0, "Hf": 0.03, "Tc": 0.5, "Ba": 0.0}, "threshold_shift_V": 0.239, "largest_force_left_eV_per_angstrom": 0.091, "dopants": {"Ba": {"effective_coordination_number": 5.45, "oxygen_bond_angstrom": 2.654, "share_of_its_oxygens_on_Si": 0.75, "share_of_its_oxygens_on_Hf": 0.0}, "Tc": {"effective_coordination_number": 4.04, "oxygen_bond_angstrom": 1.73, "share_of_its_oxygens_on_Si": 0.08, "share_of_its_oxygens_on_Hf": 0.4}}, "Si_O_Si_bridges": 45, "oxygens_on_one_Si": 6, "O_O_bonds": 0}, "structure_from_the_learned_potentials": {"cell_angstrom": [10.5, 10.5, 32.0], "elements": "O O O O Si O O Si Si Si O O Si O O O O Si Si O O O O O Si Si O Si O O O O O Si Si Si O Si Si Si Si O O O O O O Si O O O O O O O O O O Si Si Si O O Si O O Si O O O Si O O O Hf O O Hf O O O Hf O O Hf O Hf Hf O O O O Hf Hf Hf O O O Hf Hf O O O O O O O Hf Hf Hf Hf O O Hf Hf O O O O Hf O O Hf Hf O Hf O Hf O O O Hf O O O O O O Hf O O O O O O O Tc O O O O Tc O Ba O O Tc O O Tc O O Ba O O Tc Tc O O O O O O O O", "tags": "0100101111100111011011101001101010000000011100100110101000010000011011102121121212222122211211122112222222111111122211111211211212121212222212111111111111111111111111111111111", "positions_angstrom": [[6.782, 2.084, 7.578], [9.915, 7.932, 10.449], [2.41, 1.189, 8.375], [6.141, 0.869, 5.338], [2.647, 8.802, 10.892], [6.708, 7.78, 6.606], [7.71, 8.012, 13.26], [8.447, 2.586, 10.879], [0.142, 4.447, 9.648], [9.33, 8.177, 13.596], [5.702, 6.997, 12.013], [4.824, 8.987, 5.459], [7.979, 6.825, 7.024], [6.779, 3.004, 10.717], [5.317, 6.202, 9.306], [3.968, 8.009, 10.483], [10.348, 5.186, 8.26], [2.381, 2.198, 9.676], [8.407, 7.466, 9.963], [9.706, 1.882, 7.98], [1.349, 3.399, 9.383], [9.956, 9.542, 13.22], [0.543, 5.5, 10.822], [5.014, 4.557, 7.775], [4.47, 0.137, 12.605], [10.426, 5.354, 6.644], [1.465, 5.712, 6.192], [4.73, 6.625, 10.732], [2.019, 9.326, 9.509], [2.702, 5.34, 8.47], [9.286, 3.673, 10.05], [10.083, 3.88, 6.088], [8.724, 2.725, 12.429], [9.359, 0.531, 8.814], [7.016, 2.098, 5.965], [4.957, 0.007, 6.066], [5.346, 5.989, 5.516], [6.513, 0.741, 8.435], [1.21, 9.049, 8.098], [5.143, 7.518, 6.126], [9.977, 2.309, 6.434], [7.357, 8.594, 10.631], [1.67, 7.778, 11.676], [3.876, 5.218, 10.824], [9.336, 6.486, 6.149], [7.905, 10.429, 8.453], [2.07, 1.542, 11.045], [2.366, 6.455, 7.343], [0.948, 1.643, 6.099], [5.761, 9.669, 12.473], [5.81, 0.884, 9.858], [7.331, 5.355, 7.214], [10.006, 6.842, 12.875], [8.602, 1.874, 5.625], [4.066, 2.96, 9.724], [1.222, 7.476, 7.888], [6.362, 3.542, 5.565], [3.753, 7.246, 6.989], [2.174, 0.802, 6.779], [6.644, 8.373, 12.067], [5.979, 4.816, 6.494], [10.334, 9.829, 8.374], [5.356, 10.391, 7.664], [4.13, 4.898, 9.091], [1.809, 9.721, 6.751], [7.682, 10.283, 17.092], [5.34, 2.212, 10.618], [3.577, 0.885, 5.958], [9.069, 1.125, 10.338], [8.074, 6.081, 10.62], [0.285, 6.982, 11.424], [8.545, 7.534, 8.344], [7.635, 5.416, 24.836], [2.324, 1.355, 23.032], [2.383, 6.535, 25.132], [6.334, 4.88, 19.171], [2.247, 9.875, 16.18], [9.385, 1.283, 25.133], [2.628, 9.045, 21.933], [7.632, 7.942, 24.643], [2.523, 3.772, 22.064], [4.133, 3.951, 26.232], [4.125, 2.695, 24.649], [5.883, 7.908, 26.595], [2.382, 1.286, 25.134], [7.049, 2.699, 17.248], [5.885, 6.534, 25.127], [4.132, 9.2, 26.23], [2.386, 5.101, 26.662], [5.847, 1.374, 23.03], [1.16, 4.549, 19.495], [0.63, 7.941, 24.646], [7.376, 7.868, 22.469], [7.208, 2.962, 19.362], [7.5, 2.543, 22.474], [5.886, 5.1, 26.656], [0.631, 2.692, 24.651], [5.98, 6.548, 23.029], [6.895, 6.708, 18.732], [5.884, 1.284, 25.132], [9.384, 2.656, 26.604], [2.381, 7.908, 26.602], [5.883, 10.348, 26.659], [2.384, 10.35, 26.66], [4.133, 0.169, 24.84], [7.633, 2.692, 24.648], [0.335, 7.254, 20.472], [0.604, 2.985, 22.556], [2.63, 3.363, 20.095], [4.161, 7.84, 22.403], [9.832, 4.897, 19.989], [9.532, 7.864, 15.221], [4.401, 6.576, 20.939], [0.633, 9.197, 26.231], [7.634, 9.196, 26.229], [9.384, 10.346, 26.66], [5.09, 6.547, 17.531], [8.814, 9.34, 19.699], [9.055, 3.392, 19.0], [0.747, 7.795, 22.493], [10.213, 4.565, 21.931], [7.634, 0.167, 24.842], [1.958, 0.349, 21.289], [5.829, 5.181, 21.293], [9.382, 7.905, 26.598], [4.271, 2.539, 22.461], [2.34, 6.788, 17.938], [7.635, 3.95, 26.228], [7.667, 7.079, 16.792], [9.382, 5.099, 26.658], [3.518, 4.255, 18.299], [0.634, 3.948, 26.235], [9.366, 7.192, 22.94], [5.882, 2.659, 26.6], [7.373, 1.604, 20.76], [0.634, 0.165, 24.841], [0.635, 5.414, 24.842], [2.382, 2.659, 26.605], [9.385, 6.533, 25.129], [4.125, 7.944, 24.646], [9.391, 1.849, 22.985], [4.132, 5.418, 24.841], [3.483, 1.441, 20.68], [2.364, 6.742, 23.045], [9.248, 1.973, 15.528], [5.789, 3.88, 22.845], [6.188, 10.112, 17.852], [6.657, 2.161, 14.548], [5.004, 9.874, 16.653], [7.69, 4.115, 21.148], [8.002, 4.45, 15.294], [10.431, 8.896, 19.713], [4.648, 3.61, 20.659], [7.579, 5.072, 12.721], [1.886, 1.739, 14.956], [8.896, 6.29, 18.722], [9.457, 7.036, 16.852], [3.165, 9.9, 11.994], [6.195, 8.698, 18.904], [3.067, 0.734, 15.636], [0.949, 2.081, 20.774], [1.254, 9.99, 19.34], [0.309, 1.255, 12.838], [3.237, 5.397, 15.768], [0.151, 9.556, 21.591], [3.536, 5.748, 17.386], [7.769, 2.789, 15.654], [10.363, 8.166, 17.896], [3.657, 1.628, 16.935], [4.177, 0.377, 14.208], [7.231, 6.852, 20.758], [5.821, 9.01, 22.256], [10.288, 5.626, 16.572], [5.835, 1.042, 18.723], [4.782, 1.636, 12.026]]}, "structure_after_r2SCAN": {"cell_angstrom": [10.5, 10.5, 32.0], "elements": "O O O O Si O O Si Si Si O O Si O O O O Si Si O O O O O Si Si O Si O O O O O Si Si Si O Si Si Si Si O O O O O O Si O O O O O O O O O O Si Si Si O O Si O O Si O O O Si O O O Hf O O Hf O O O Hf O O Hf O Hf Hf O O O O Hf Hf Hf O O O Hf Hf O O O O O O O Hf Hf Hf Hf O O Hf Hf O O O O Hf O O Hf Hf O Hf O Hf O O O Hf O O O O O O Hf O O O O O O O Tc O O O O Tc O Ba O O Tc O O Tc O O Ba O O Tc Tc O O O O O O O O", "tags": "0100101111100111011011101001101010000000011100100110101000010000011011102121121212222122211211122112222222111111122211111211211212121212222212111111111111111111111111111111111", "positions_angstrom": [[6.782, 2.084, 7.578], [9.893, 7.916, 10.485], [2.41, 1.189, 8.375], [6.141, 0.869, 5.338], [2.638, 8.781, 10.893], [6.708, 7.78, 6.606], [7.711, 7.94, 13.273], [8.467, 2.566, 10.9], [0.147, 4.437, 9.642], [9.309, 8.014, 13.699], [5.71, 6.948, 12.019], [4.824, 8.987, 5.459], [7.979, 6.825, 7.024], [6.793, 2.979, 10.751], [5.315, 6.214, 9.304], [3.947, 7.964, 10.514], [10.348, 5.186, 8.26], [2.403, 2.193, 9.669], [8.404, 7.454, 9.954], [9.706, 1.882, 7.98], [1.363, 3.393, 9.396], [9.993, 9.395, 13.565], [0.562, 5.496, 10.808], [5.014, 4.557, 7.775], [4.492, 0.091, 12.588], [10.426, 5.354, 6.644], [1.465, 5.712, 6.192], [4.731, 6.593, 10.739], [2.016, 9.312, 9.515], [2.702, 5.34, 8.47], [9.294, 3.672, 10.08], [10.083, 3.88, 6.088], [8.754, 2.678, 12.45], [9.359, 0.531, 8.814], [7.016, 2.098, 5.965], [4.957, 0.007, 6.066], [5.346, 5.989, 5.516], [6.513, 0.741, 8.435], [1.21, 9.049, 8.098], [5.143, 7.518, 6.126], [9.977, 2.309, 6.434], [7.353, 8.551, 10.642], [1.641, 7.794, 11.702], [3.891, 5.179, 10.819], [9.336, 6.486, 6.149], [7.905, 10.429, 8.453], [2.07, 1.532, 11.036], [2.366, 6.455, 7.343], [0.948, 1.643, 6.099], [5.777, 9.62, 12.469], [5.829, 0.866, 9.869], [7.331, 5.355, 7.214], [10.0, 6.76, 12.875], [8.602, 1.874, 5.625], [4.074, 2.923, 9.734], [1.222, 7.476, 7.888], [6.362, 3.542, 5.565], [3.753, 7.246, 6.989], [2.174, 0.802, 6.779], [6.65, 8.319, 12.078], [5.979, 4.816, 6.494], [10.334, 9.829, 8.374], [5.356, 10.391, 7.664], [4.13, 4.898, 9.091], [1.809, 9.721, 6.751], [7.724, 9.673, 16.896], [5.351, 2.186, 10.63], [3.577, 0.885, 5.958], [9.09, 1.112, 10.348], [8.071, 6.054, 10.603], [0.282, 6.958, 11.436], [8.545, 7.534, 8.344], [7.542, 4.756, 24.81], [2.214, 0.666, 22.995], [2.29, 5.875, 25.107], [6.283, 4.29, 19.12], [2.268, 9.642, 16.097], [9.292, 0.624, 25.108], [2.486, 8.417, 21.876], [7.54, 7.282, 24.618], [2.368, 3.125, 22.171], [4.04, 3.292, 26.207], [4.032, 2.035, 24.624], [5.791, 7.248, 26.57], [2.29, 0.626, 25.108], [7.32, 2.276, 17.137], [5.792, 5.874, 25.102], [4.04, 8.541, 26.204], [2.293, 4.441, 26.636], [5.774, 0.79, 22.987], [1.038, 4.214, 19.806], [0.537, 7.282, 24.62], [7.277, 7.271, 22.47], [7.29, 2.437, 19.268], [7.429, 1.942, 22.433], [5.794, 4.44, 26.63], [0.538, 2.033, 24.625], [5.885, 5.933, 22.991], [6.759, 6.163, 18.696], [5.792, 0.624, 25.106], [9.291, 1.997, 26.578], [2.288, 7.248, 26.576], [5.79, 9.688, 26.633], [2.292, 9.69, 26.634], [4.04, -0.491, 24.814], [7.54, 2.032, 24.622], [0.115, 6.78, 20.464], [0.475, 2.286, 22.554], [2.454, 2.912, 20.15], [4.078, 7.246, 22.371], [9.65, 4.471, 20.172], [9.402, 7.444, 15.281], [4.378, 6.076, 20.86], [0.54, 8.537, 26.205], [7.541, 8.536, 26.203], [9.292, 9.687, 26.635], [4.94, 5.992, 17.557], [8.744, 9.011, 19.596], [9.14, 2.95, 19.071], [0.696, 7.209, 22.514], [10.024, 3.873, 22.069], [7.541, -0.493, 24.816], [2.044, -0.199, 21.204], [5.755, 4.608, 21.248], [9.29, 7.245, 26.573], [4.196, 2.001, 22.458], [2.2, 6.327, 17.916], [7.542, 3.29, 26.203], [7.548, 6.539, 16.775], [9.29, 4.439, 26.632], [3.242, 3.756, 18.298], [0.541, 3.289, 26.209], [9.296, 6.598, 22.882], [5.79, 2.0, 26.574], [7.365, 1.078, 20.682], [0.541, -0.494, 24.815], [0.543, 4.754, 24.816], [2.29, 1.999, 26.58], [9.293, 5.873, 25.103], [4.032, 7.284, 24.62], [9.283, 1.134, 22.958], [4.04, 4.758, 24.815], [3.538, 0.894, 20.709], [2.261, 6.114, 22.992], [9.35, 1.577, 15.277], [5.741, 3.288, 22.798], [6.235, 9.614, 17.676], [6.692, 1.818, 14.468], [5.016, 9.45, 16.512], [7.622, 3.585, 21.109], [8.109, 4.09, 15.167], [10.31, 8.472, 19.83], [4.418, 3.192, 20.698], [7.552, 5.012, 12.744], [1.894, 1.585, 14.984], [8.788, 5.792, 18.68], [9.34, 6.597, 16.89], [3.169, 9.895, 11.97], [6.175, 8.211, 18.755], [3.066, 0.532, 15.612], [0.935, 1.465, 20.71], [1.157, 9.459, 19.318], [0.3, 1.096, 12.814], [3.104, 4.904, 15.758], [0.011, 9.039, 21.586], [3.362, 5.244, 17.382], [7.895, 2.416, 15.488], [10.26, 7.712, 17.904], [3.741, 1.318, 16.938], [4.201, 0.268, 14.199], [7.184, 6.31, 20.713], [5.721, 8.41, 22.273], [10.227, 5.232, 16.56], [5.987, 0.577, 18.539], [4.792, 1.6, 12.035]]}, "run_times": ["melt and quench of 2 cells with the learned potential PET-MAD, 64 runs (175 atoms): 2,248 to 10,662 s each on 4 vCPUs (AMD EPYC, Intel Xeon).", "r²SCAN relaxation, 127 runs (175 atoms): 218 to 2,602 s each on 16 vCPUs (AMD EPYC, Intel Xeon).", "HSE06 single point, 2 runs (175 atoms): 895 to 1,028 s each on 16 vCPUs (AMD EPYC)."]}